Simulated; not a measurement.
{"material": "Zn₀.₀₆₂₅Cd₀.₉₃₇₅Se/GaSb on GaSb(110)", "family": "junctions between semiconductors of different families", "design": {"substrate": "GaSb", "face": "110", "first": "Zn0.0625Cd0.9375Se", "second": "GaSb"}, "method": "VASP, version 6.6.1. Each layer is strained to the substrate's lattice and relaxed in r²SCAN+rVV10, an alloy as one quasirandom cell of 32 atoms. Its band edges are HSE06's, plus the shift that spin–orbit coupling gives the valence edge at Γ in r²SCAN. An alloy's conduction edge is the centre of its lowest valley, by our own unfolding of the cell's states. A cubic alloy's valence edge comes from the centre of its cell's three top levels, which our own code splits again by the standard three-band formula, with the parent crystals' calculated splitting under that strain and the cell's own strength of spin–orbit coupling. A superlattice of the two, of 24 to 128 atoms and relaxed in r²SCAN, lines them up by the electrostatic potential at its inner atoms. Our own optimiser moves the atoms, and a step whose electrons don't converge is discarded and repeated with another algorithm.", "check_against_measurements": {"summary": "Against 14 measured junctions between families, the barrier for holes missed by 0.38 eV on average and by up to 0.75. Ten have germanium or its tin alloy as one side, six of them from one laboratory, and all ten steps came out too large in size. Only two join a III–V to a II–VI, and both came out about 0.2 eV too small. The other two, with silicon and copper chloride, came out 0.6 eV too small, and silicon-rich layers were left out of these rules after that was seen. Ten were measured on (001), where the offset depends on the interface's make-up, and all were calculated on (110). Barriers for electrons missed by 0.34 on average, their changes were no better than predicting none, and the gaps weren't scored.", "properties": {"barrier for holes": {"bar": "missed, with values 0.38 eV off on average against a bar of 0.34, though its error in a change is 0.17 where predicting no change has 0.49", "least_change_taken_as_resolved": "0.65 eV"}}, "failed": {"barrier for electrons": "an error in a change of 0.34 eV, against a bar of 0.17 and 0.33 for predicting no change"}}, "no_result": "The superlattice's relaxation did not settle.", "run_times": ["r²SCAN+rVV10 relaxation of a strained layer in VASP, 2 runs (4 to 32 atoms): 118 to 1,728 s each on 16 vCPUs (AMD EPYC, Intel Xeon).", "r²SCAN and HSE06 levels of a strained layer in VASP, 2 runs (4 to 32 atoms): 167 to 1,865 s each on 16 vCPUs (AMD EPYC, Intel Xeon).", "r²SCAN levels of a strained layer, without and with spin–orbit coupling, in VASP, 2 runs (4 to 32 atoms): 142 to 538 s each on 16 vCPUs (AMD EPYC).", "r²SCAN relaxation of the superlattice in VASP (128 atoms): 7,977 s on 60 vCPUs (AMD EPYC)."]}